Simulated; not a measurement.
{"material": "amorphous SiO₂/largely crystalline HfO₂ with an oxide layer of 75% La and 25% B", "family": "dipole layers between amorphous silica and largely crystalline hafnia", "design": {"dopant": "B", "codopant": "La", "share": 75}, "added_cations_1e14_per_cm2": {"B": 1.81, "La": 5.44}, "method": "Learned potentials made this structure. NEP89 quenched the two films, and PET-MAD relaxed them, and then, with every mass set to 25 u, melted the middle of the stack at 5000 K, held it at 3200 K for 4.5 ps, cooled it to 1400 K in 9 ps and then to 100 K, and relaxed it. r²SCAN at 500 eV (PAW, Γ point, dipole correction) then relaxed it for up to 12 steps, towards 0.12 eV/Å. Atoms tagged 0 stayed where the potentials put them, and those tagged 2 moved as one body. The undoped stacks' and crystalline oxides' values were calculated beforehand in the DFT code, with the same PAW files. A threshold shift is the vacuum step of a blank, which is the same stack with a layer of HfO₂, less this stack's.", "check_against_measurements": "This method missed its check: for six elements, differences between mean shifts were 0.32 V off, where 0.25 was allowed and predicting no change gives 0.44. That supports a large change's direction, and not its size. The other quantities are unchecked.", "limits": "There is no silicon channel, gate metal or fixed charge, and the layer was put at the interface by hand. The potentials have no explicit long-range electrostatics. PET-MAD's energies favour large dipoles more than r²SCAN's do, so it probably exaggerates differences between layers. The slab's free faces can set its gap. The melt's height is fixed by an assumed volume for each oxide, which the added thickness mostly repeats.", "note": "This is one small glass. Its step scatters from glass to glass by 0.6 to 1.2 V, depending on the layer, so only the mean of many is a prediction. A state's shares are as the DFT code divides it among the atoms, and another division would give other shares.", "zero_of_the_shifts": "The blank only adds HfO₂ to HfO₂, which should shift nothing, yet its vacuum step lies 0.26 ± 0.05 V from that of the stack with no layer, for an unknown cause. So the zero of these shifts is unsure by about that much, and those from the blank were mostly more negative than the measured ones.", "threshold_shift_of_all_cells_V": {"mean": -0.609, "standard_error": 0.068, "cells": 127, "mean_from_the_stack_with_no_layer": -0.345}, "r2SCAN": {"vacuum_step_hafnia_less_silica_eV": -1.493, "slab_gap_eV": 4.157, "highest_filled_state_shares": {"O": 0.93, "Si": 0.01, "Hf": 0.03, "La": 0.02, "B": 0.01}, "lowest_empty_state_shares": {"O": 0.38, "Si": 0.0, "Hf": 0.45, "La": 0.17, "B": 0.0}, "threshold_shift_V": -0.298, "largest_force_left_eV_per_angstrom": 0.278, "dopants": {"B": {"effective_coordination_number": 2.98, "oxygen_bond_angstrom": 1.377, "share_of_its_oxygens_on_Si": 0.0, "share_of_its_oxygens_on_Hf": 0.83}, "La": {"effective_coordination_number": 5.58, "oxygen_bond_angstrom": 2.47, "share_of_its_oxygens_on_Si": 0.32, "share_of_its_oxygens_on_Hf": 0.75}}, "Si_O_Si_bridges": 42, "oxygens_on_one_Si": 12, "O_O_bonds": 0}, "structure_from_the_learned_potentials": {"cell_angstrom": [10.5, 10.5, 30.0], "elements": "O O Si O Si O Si O O O O Si O Si O O Si O O O O O O Si O O O O Si O O O Si Si Si O O Si O O Si O Si O O Si Si O O Si O Si Si O Si Si O O O O O O O O O O O Si O O Si Si Hf O O Hf O Hf Hf O O O O O O Hf O Hf O O O O O Hf Hf O Hf Hf O O Hf Hf O O Hf Hf Hf O O Hf O Hf O O O O O O Hf Hf O O O Hf O Hf O O O O O O O O O O O O Hf O O O Hf Hf O O O La O B B O O La O O La La La O O O La O", "tags": "11100011000100101010111111001111011110100100110001010000101110011011010122222211221222221121222212211121121121211122221212121121112111112112112111111111111111111111", "positions_angstrom": [[7.191, 4.659, 10.799], [0.943, 6.547, 12.316], [10.145, 5.38, 12.425], [10.055, 2.446, 9.263], [4.059, 4.326, 6.313], [10.076, 6.903, 8.104], [2.027, 6.714, 11.056], [8.234, 6.513, 20.913], [9.13, 8.247, 6.226], [6.52, 6.773, 8.068], [8.006, 0.011, 6.158], [4.987, 7.76, 11.424], [5.602, 4.932, 6.247], [1.937, 6.441, 6.005], [1.264, 7.682, 10.035], [5.473, 0.71, 6.895], [9.68, 0.002, 14.31], [7.048, 4.171, 8.299], [5.337, 8.064, 9.884], [9.766, 10.467, 8.011], [8.904, 0.244, 10.398], [2.332, 5.399, 10.201], [5.252, 9.16, 12.168], [3.994, 1.802, 9.548], [4.892, 5.006, 9.874], [8.71, 6.152, 12.376], [3.003, 5.303, 5.467], [2.064, 6.485, 7.63], [8.271, 0.871, 11.749], [4.988, 3.648, 17.282], [3.074, 3.051, 10.006], [3.404, 7.355, 11.626], [3.913, 1.186, 6.739], [7.451, 6.189, 11.352], [6.189, 4.026, 9.663], [7.54, 8.205, 18.858], [10.246, 4.523, 11.036], [9.46, 9.825, 6.521], [8.87, 10.294, 15.706], [7.665, 1.368, 8.352], [1.809, 9.397, 6.262], [7.826, 7.36, 10.226], [6.841, 5.403, 7.244], [6.835, 9.361, 8.271], [2.386, 9.724, 13.019], [10.182, 2.894, 10.866], [6.793, 7.977, 9.126], [0.389, 10.054, 5.737], [3.007, 0.001, 6.03], [3.429, 10.394, 14.068], [3.948, 2.685, 6.02], [3.416, 4.52, 9.406], [1.074, 7.456, 8.465], [0.328, 6.162, 5.7], [9.141, 1.09, 9.027], [9.542, 6.713, 6.578], [4.555, 0.782, 13.266], [3.537, 4.511, 7.793], [2.766, 1.025, 14.985], [8.706, 10.467, 13.009], [0.949, 2.207, 11.518], [3.166, 1.264, 8.185], [1.465, 8.93, 7.825], [8.821, 2.404, 11.703], [4.211, 0.611, 10.622], [2.218, 7.992, 5.5], [10.351, 1.479, 14.341], [6.598, 3.326, 17.239], [8.254, 5.712, 6.464], [5.495, 2.538, 9.523], [6.946, 0.243, 7.401], [5.194, 0.245, 11.877], [9.875, 8.857, 24.096], [2.871, 2.36, 22.527], [8.12, 4.764, 24.523], [8.124, 0.95, 23.008], [9.869, 2.362, 22.524], [4.622, 0.95, 23.011], [4.142, 7.821, 16.577], [8.112, 1.088, 20.859], [2.872, 7.608, 22.511], [1.123, 10.002, 24.528], [2.887, 1.461, 18.888], [8.126, 10.006, 24.529], [9.873, 5.08, 22.708], [6.374, 8.859, 24.1], [6.372, 10.334, 22.718], [1.125, 6.195, 22.991], [0.484, 7.954, 18.329], [6.264, 5.964, 18.834], [4.62, 10.005, 24.533], [2.286, 9.269, 19.978], [9.878, 7.608, 22.508], [2.874, 3.613, 24.109], [6.372, 3.616, 24.104], [8.121, 2.32, 24.48], [2.584, 2.73, 20.37], [9.871, 3.614, 24.106], [9.874, 10.334, 22.712], [6.087, 7.599, 16.528], [1.933, 8.03, 14.003], [7.723, 6.539, 17.421], [4.624, 2.318, 24.484], [4.604, 6.178, 20.832], [6.414, 7.352, 20.298], [1.123, 0.949, 23.006], [9.785, 2.206, 20.367], [1.094, 6.547, 20.746], [1.123, 7.559, 24.466], [9.762, 5.266, 20.304], [1.123, 4.758, 24.524], [4.535, 4.885, 18.908], [3.574, 5.775, 16.258], [4.833, 8.654, 20.273], [6.373, 5.081, 22.703], [8.126, 7.566, 24.462], [6.368, 2.361, 22.524], [2.875, 5.078, 22.71], [3.001, 7.485, 20.367], [8.124, 6.199, 22.989], [9.038, 7.585, 16.398], [4.624, 4.762, 24.525], [8.59, 3.761, 20.615], [2.873, 8.856, 24.099], [1.02, 1.171, 20.88], [4.041, 10.326, 19.381], [1.119, 2.315, 24.481], [9.445, 5.589, 18.396], [0.778, 0.445, 17.022], [5.954, 0.638, 18.961], [6.375, 7.611, 22.51], [0.172, 9.176, 14.415], [2.641, 4.165, 18.739], [6.892, 3.21, 18.826], [7.462, 4.61, 16.608], [6.654, 0.88, 11.668], [4.627, 7.565, 24.462], [4.33, 9.559, 17.529], [6.296, 2.088, 20.332], [2.873, 10.333, 22.715], [1.706, 7.867, 16.01], [4.534, 1.062, 20.967], [4.624, 6.197, 22.989], [10.476, 8.953, 16.64], [0.727, 3.741, 20.393], [9.488, 10.169, 18.307], [9.943, 2.015, 18.294], [9.388, 3.084, 15.81], [3.326, 4.004, 14.661], [3.325, 5.322, 14.96], [10.274, 0.752, 17.873], [0.946, 3.772, 16.31], [7.146, 2.022, 16.459], [2.832, 2.479, 16.786], [10.39, 4.484, 13.721], [3.44, 6.822, 18.489], [1.284, 5.83, 17.481], [10.368, 8.914, 20.212], [1.723, 2.73, 13.498], [4.584, 3.48, 20.318], [2.958, 6.311, 14.077], [3.804, 8.964, 14.841], [7.039, 10.04, 17.254], [6.046, 6.683, 12.035]]}, "structure_after_r2SCAN": {"cell_angstrom": [10.5, 10.5, 30.0], "elements": "O O Si O Si O Si O O O O Si O Si O O Si O O O O O O Si O O O O Si O O O Si Si Si O O Si O O Si O Si O O Si Si O O Si O Si Si O Si Si O O O O O O O O O O O Si O O Si Si Hf O O Hf O Hf Hf O O O O O O Hf O Hf O O O O O Hf Hf O Hf Hf O O Hf Hf O O Hf Hf Hf O O Hf O Hf O O O O O O Hf Hf O O O Hf O Hf O O O O O O O O O O O O Hf O O O Hf Hf O O O La O B B O O La O O La La La O O O La O", "tags": "11100011000100101010111111001111011110100100110001010000101110011011010122222211221222221121222212211121121121211122221212121121112111112112112111111111111111111111", "positions_angstrom": [[7.127, 4.712, 10.814], [0.881, 6.407, 12.2], [10.069, 5.423, 12.39], [10.055, 2.446, 9.263], [4.059, 4.326, 6.313], [10.076, 6.903, 8.104], [1.977, 6.701, 11.053], [8.208, 7.287, 21.333], [9.13, 8.247, 6.226], [6.52, 6.773, 8.068], [8.006, 0.011, 6.158], [4.921, 7.805, 11.444], [5.602, 4.932, 6.247], [1.937, 6.441, 6.005], [1.27, 7.719, 10.028], [5.473, 0.71, 6.895], [9.537, 0.581, 14.527], [7.048, 4.171, 8.299], [5.364, 8.144, 9.929], [9.766, 10.467, 8.011], [8.989, 0.253, 10.433], [2.274, 5.406, 10.141], [4.971, 9.204, 12.265], [3.967, 1.823, 9.575], [4.862, 5.024, 9.861], [8.638, 6.213, 12.416], [3.003, 5.303, 5.467], [2.064, 6.485, 7.63], [8.255, 0.909, 11.727], [4.984, 4.584, 17.478], [3.038, 3.07, 10.008], [3.39, 7.282, 11.584], [3.913, 1.186, 6.739], [7.405, 6.235, 11.368], [6.165, 4.051, 9.663], [7.548, 9.047, 19.304], [10.062, 4.568, 10.989], [9.46, 9.825, 6.521], [8.693, 11.103, 15.908], [7.665, 1.368, 8.352], [1.809, 9.397, 6.262], [7.822, 7.365, 10.222], [6.841, 5.403, 7.244], [6.835, 9.361, 8.271], [2.364, 10.739, 13.538], [10.074, 2.953, 10.849], [6.793, 7.977, 9.126], [0.389, 10.054, 5.737], [3.007, 0.001, 6.03], [3.695, 11.117, 14.42], [3.948, 2.685, 6.02], [3.387, 4.536, 9.398], [1.074, 7.456, 8.465], [0.328, 6.162, 5.7], [9.141, 1.09, 9.027], [9.542, 6.713, 6.578], [4.88, 1.027, 13.371], [3.537, 4.511, 7.793], [3.322, 1.892, 15.311], [8.708, 10.805, 13.161], [0.825, 2.338, 11.606], [3.166, 1.264, 8.185], [1.465, 8.93, 7.825], [8.658, 2.473, 11.583], [4.131, 0.71, 10.743], [2.218, 7.992, 5.5], [10.351, 1.975, 14.495], [6.583, 4.175, 17.598], [8.254, 5.712, 6.464], [5.472, 2.553, 9.539], [6.946, 0.243, 7.401], [5.162, 0.275, 11.941], [9.854, 9.64, 24.498], [2.851, 3.142, 22.929], [8.1, 5.546, 24.925], [8.103, 1.732, 23.41], [9.849, 3.144, 22.926], [4.602, 1.732, 23.413], [4.128, 8.507, 17.018], [8.094, 1.861, 21.256], [2.851, 8.39, 22.913], [1.102, 10.784, 24.93], [2.913, 2.271, 19.184], [8.106, 10.788, 24.93], [9.853, 5.863, 23.11], [6.353, 9.641, 24.502], [6.351, 11.117, 23.12], [1.104, 6.978, 23.393], [0.445, 8.791, 18.707], [6.273, 6.809, 19.256], [4.599, 10.788, 24.935], [2.29, 10.031, 20.338], [9.858, 8.39, 22.91], [2.853, 4.396, 24.511], [6.352, 4.399, 24.506], [8.1, 3.102, 24.882], [2.561, 3.478, 20.719], [9.851, 4.397, 24.508], [9.854, 11.117, 23.114], [6.068, 8.285, 16.955], [1.902, 9.012, 14.537], [7.727, 7.317, 17.843], [4.604, 3.1, 24.886], [4.606, 6.944, 21.225], [6.409, 8.183, 20.705], [1.103, 1.731, 23.408], [9.769, 2.984, 20.769], [1.092, 7.34, 21.109], [1.102, 8.342, 24.868], [9.728, 6.041, 20.734], [1.103, 5.54, 24.926], [4.708, 5.518, 19.422], [3.257, 6.573, 16.366], [4.803, 9.437, 20.653], [6.352, 5.864, 23.105], [8.105, 8.348, 24.864], [6.348, 3.143, 22.926], [2.854, 5.861, 23.112], [3.014, 8.251, 20.738], [8.103, 6.981, 23.391], [8.939, 8.498, 16.839], [4.604, 5.545, 24.926], [8.539, 4.521, 20.936], [2.852, 9.639, 24.5], [1.006, 1.938, 21.26], [4.016, 11.105, 19.71], [1.098, 3.097, 24.883], [9.439, 6.489, 18.864], [0.592, 1.396, 17.226], [5.954, 1.426, 19.338], [6.354, 8.394, 22.912], [0.034, 9.785, 14.797], [2.753, 4.958, 19.157], [6.537, 4.166, 19.258], [7.557, 5.393, 17.046], [6.671, 0.653, 11.531], [4.606, 8.347, 24.864], [4.374, 10.278, 17.894], [6.256, 2.821, 20.743], [2.852, 11.115, 23.117], [1.751, 8.864, 16.506], [4.51, 1.784, 21.35], [4.603, 6.98, 23.391], [10.42, 9.79, 17.053], [0.709, 4.527, 20.75], [9.472, 10.982, 18.644], [9.84, 2.827, 18.72], [9.422, 3.631, 16.033], [2.826, 4.81, 14.778], [2.846, 6.125, 15.098], [10.18, 1.614, 18.211], [0.773, 4.61, 16.802], [7.159, 2.821, 16.952], [2.853, 3.485, 17.013], [10.288, 4.566, 13.73], [3.456, 7.587, 18.823], [1.269, 6.603, 17.953], [10.34, 9.691, 20.601], [1.722, 2.968, 13.491], [4.547, 4.204, 20.88], [2.381, 7.143, 14.273], [3.882, 9.654, 15.185], [6.984, 10.76, 17.616], [6.027, 6.779, 12.064]]}, "run_times": ["melt and quench of 2 cells with the learned potential PET-MAD, 64 runs (164 atoms): 2,073 to 5,187 s each on 4 vCPUs (AMD EPYC, Intel Xeon).", "r²SCAN relaxation, 127 runs (164 atoms): 141 to 1,256 s each on 16 vCPUs (AMD EPYC, Intel Xeon).", "HSE06 single point, 4 runs (164 atoms): 614 to 1,033 s each on 16 vCPUs (Intel Xeon)."]}